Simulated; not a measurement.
{"defect": "a dangling bond on C, backed by three Si", "passivant": "N in place of the C", "place": "0.9 Å into the 4H-SiC from interface 2, the C face, (000-1), of 4H-SiC under SiO₂", "stack": "SiO₂ on the polar faces of 4H-SiC", "series": ["one dangling bond's passivants (at H187, a dangling bond on C, backed by three Si) in a stack of SiO₂ on the polar faces of 4H-SiC, by the passivant", "N in place of the C on the dangling bonds in a stack of SiO₂ on the polar faces of 4H-SiC"], "model": "The clean cell has 282 atoms and is 11.1 × 11.1 Å in the plane. It repeats 15 Å of 4H-SiC and 11 Å of amorphous SiO₂, with no vacuum. In the plane the 4H-SiC has r²SCAN's lattice constant (a = 3.078 Å). The film is one small, fully bonded network of about 2.2 g/cm³, which stands in for the glass. Interface 1 has 11 Si–O bonds to the film, with one C adatom on three Si. Interface 2 has eight C–Si and three C–O bonds to the film. The cell is one of 48 networks that were annealed by switching bonds under a model of springs, with eight H atoms on chosen sorts of site. The learned potential PET-MAD relaxed the lowest, and r²SCAN chose among eight for a low energy, a clean gap, a small field in the channel and a usual density. The cell was aged until 47 anneals and pushes with PET-MAD proposed nothing that r²SCAN put 0.01 eV lower. r²SCAN then relaxed its atoms and its period. A real interface has many local structures, and this is only one.", "method": "Plane-wave PAW DFT in our DFT code, with waves that fade out about a cutoff of 510 eV and end at 561, the one k-point (¼, ¼, ¼) and 0.01 eV of Gaussian smearing. The meta-GGA r²SCAN and the screened hybrid HSE06 each relaxed all the atoms, at a fixed lattice. The learned potential PET-MAD, which knows no charge, relaxed 12 starts of the bare defect and 17 with the passivant, and proposed their forms. Rough neutral single points, and then the relaxed states' orbitals, suggested which charges could be stable with the Fermi level between about -1.6 and 4.7 eV on HSE06's scale below. No charge past ±4 was tried, nor past ±2 in a cell that differs from the clean one only by an O atom or an added H. r²SCAN relaxed the likeliest forms, and any that were built by rule, with the charge +1, 0 or −1 when bare and +2, +1, 0 or −2 with the passivant. HSE06 relaxed the lowest of them, and further starts. Each charge's lowest state was then solved again with a free spin and a search for lower electronic states. A charge counts only if it stays at the defect, and its periodic images are removed by this study's own solution of Komsa and Pasquarello's model for layered dielectrics. The single points are only of the charges that HSE06 holds. So small a cell can't show a shallow level. A layer's band edges are calculated apart, in the same functional on a k-mesh, and lined up by the potential at its inner atoms. They are the bulk material's, and lack a thin layer's confinement, though a monolayer's are those of the lone sheet. A crystal's have r²SCAN's shift from spin–orbit coupling, which nothing else has, and a glass's lie in the tails of its bands. No energy has vibrations or temperature.", "known_errors": "Against 10 measured activation energies of H₂'s reaction with dangling bonds and of the H's loss, with zero-point terms, HSE06 was 0.35 eV off on average (16% of their size). That missed our marks, but beat predicting no change between like cases. The others' mean misses were: HISS 0.36 eV (17%), r²SCAN 0.39 eV (18%). At the Si and Ge of a channel, its barriers counted from H₂ in the gas were on average 0.33 eV too low (21%), and its energies to free an H atom 0.48 eV too high (18%). Some of the measured barriers count from H₂ dissolved in the oxide, which could move that first error by 0.1 eV (6%) either way. Those are all in Si, SiGe, SiC or SiO₂, and no other material's, passivant's or step's energy was checked. r²SCAN's anharmonic X–H stretches were on average 2.6% from 12 measured ones, some of them on free surfaces. That failed our check, as it did no better between like cases than predicting no change. Against 10 measured levels of dangling bonds at Si and SiC under SiO₂, HSE06 was 0.58 eV off on average (28% of the gap). That failed our check, as it did no better between like cases than predicting no change. On Si its +1/0 levels were on average 0.31 eV too low (28%), and its 0/−1 levels 0.13 eV too high (12%). On SiC those of a C adatom over a second-layer C, which may not be the measured centre, were 2.01 eV too high (62%). On the hollow site, which was tried afterwards, its +1/0 level was 0.43 eV too low (13%), and its 0/−1 level 0.92 eV too high (28%). Against 46 measured levels of main-group defects in bulk crystals, placed in the middle of such stacks' channels, HSE06 gave a value for 43, and was 0.13 eV off on average (7% of the gap). That missed our marks, but beat predicting no change between like cases. Against 24 measured levels of transition metals placed likewise, HSE06 was 0.18 eV off on average (13% of the gap). That passed our check. Against 9 measured levels in insulators, which are less surely assigned, HSE06 gave a value for 7, and was 0.54 eV off on average (8% of the insulator's calculated gap), mostly too low. That missed our marks, but beat predicting no change between like cases. Against 36 measured valence offsets at insulators, HSE06 was 0.73 eV off on average (36% of their size), mostly too low. That missed our marks, but beat predicting no change between like cases. HSE06's isotropic hyperfine couplings were a median of 22% from 9 measured ones. That missed our marks, but beat predicting no change between like cases. This stack's HSE06 barrier for holes from 4H-SiC into amorphous SiO₂, at its (0001) face, is 0.64 eV (23%) under the median of 4 laboratories' measurements, which span 1.1 eV. This stack's HSE06 barrier for electrons from the valence edge of 4H-SiC into amorphous SiO₂, at its (0001) face, is 0.72 eV (12%) under one laboratory's measurement. A 4×4 k-mesh moved r²SCAN's formation energies of seven defects by up to 0.03 eV (about 1%) in a stack on Si that is 12 Å wide, and a Si vacancy's by 0.18 eV (about 5%) in one of 11 Å. The search for forms had one round unless the method says two, and it can miss a lower one, above all in a glass. After one round, a harder search put some charge over 0.1 eV lower in r²SCAN in 18 of 70 random defects, by 0.55 eV on average (19% of those formation energies) and up to 1.3. After two, a third round did so in 8 of 50 others, by 0.47 eV on average (23% of those formation energies) and up to 1.0. A state with fewer than two unpaired electrons had our DFT code's light search for lower electronic states, and its standard one lowered none of 180 such states. In 139 defects, VASP's r²SCAN levels on the same structures differed by 0.02 eV on average (0.8% of the first layer's HSE06 gap). In 73 cases drawn at random, a wider search from another seed found a passivated form over 0.1 eV lower in r²SCAN for 21, by up to 3.44 eV (74% of its binding energy). In 69 cases, VASP's r²SCAN binding energy on the same structures differed by 0.03 eV on average (0.5%).", "notes": ["Bare: At a level outside the gap of 4H-SiC, one of the two charges would in time give its carrier to those bands. It stays at the defect here, since this thin cell's gap is wider or its own atoms hold it.", "With the passivant: None of the other charges that were tried gave HSE06 a deep level in that range. This cell can't show a shallow level."], "conventions": "Edges, levels and orbitals count from each functional's own valence edge of 4H-SiC, where that layer comes nearest to the bare defect. A built-in field makes that edge vary with depth, which moves any energy that changes the charge. A binding energy is what it takes to remove the passivant, and a reaction energy is negative where passivation gives energy off. A solid element has its r²SCAN structure, a dense k-mesh, and no spin unless it's Cr, Mn, Fe, Co or Ni. An energy at an edge or at mid-gap has the Fermi level there in 4H-SiC, and each defect in its lowest held charge. Atoms keep their numbers in the clean stack, added ones follow those, and z runs across the layers. Each near atom is at its periodic image nearest the defect, so a bond may cross the cell's edge. An IAO charge is an atom's charge in our DFT code's intrinsic atomic orbitals.", "band_edges_eV": {"HSE06": {"4H-SiC": {"valence": 0.0, "conduction": 3.13}, "amorphous SiO₂": {"valence": -2.36, "conduction": 5.11}}, "HISS": {"4H-SiC": {"valence": 0.0, "conduction": 3.67}, "amorphous SiO₂": {"valence": -2.67, "conduction": 5.87}}, "TASK": {"4H-SiC": {"valence": 0.0, "conduction": 2.96}, "amorphous SiO₂": {"valence": -2.12, "conduction": 6.38}}, "r²SCAN": {"4H-SiC": {"valence": 0.0, "conduction": 2.6}, "amorphous SiO₂": {"valence": -1.92, "conduction": 4.44}}, "G₀W₀ from HSE06, in the bulk crystal, on HSE06's scale, with no like correction to the defect's levels": {"known_error": "G₀W₀'s edges aren't shown to be better than the hybrids'. It has no vertex terms or vibrations, its gap of Si is 1.41 eV, or 26% over the 1.12 measured at room temperature, and a start from r²SCAN made seven crystals' gaps 6 to 15% narrower.", "4H-SiC": {"valence": -0.68, "conduction": 3.01}}}, "reaction_energy_at_mid-gap_eV": {"exchanging atoms with N₂ molecules and graphite": {"HSE06": -3.18, "HISS": -3.24, "r²SCAN": -3.19}}, "effect on the gap of 4H-SiC": {"bare, it has a deep level in the gap; with the passivant, it is neutral across the gap": ["HSE06", "HISS", "r²SCAN"]}, "lowest_held_charges_as_the_Fermi_level_rises_through_that_gap": {"bare": {"HSE06": ["0", "−1"], "HISS": ["0", "−1"], "TASK": ["0", "−1"], "r²SCAN": ["0", "−1"]}, "passivated": {"HSE06": ["0"], "HISS": ["0"], "r²SCAN": ["0"]}}, "charge_transition_levels_eV": {"bare": {"+1/0": {"HSE06": -0.14, "HISS": -0.1, "TASK": -0.33}, "0/−1": {"HSE06": 1.84, "HISS": 2.27, "TASK": 1.44, "r²SCAN": 1.45}}, "passivated": "No deep level was found."}, "agreement_of_the_functionals": {"all_give_the_reaction_with_the_elements_one_sign": true, "all_give_one_effect_on_the_gap": true}, "bare_at_mid-gap_in_HSE06": [{"charge": "0", "net_spin_moment_mu_B": 1, "atoms": [{"atom": "C2", "bonds_angstrom": {"Si17": 1.838, "Si19": 1.848, "Si16": 1.849}, "bond_angles_degrees": [112.6, 116.1, 116.9], "iao_charge": -0.82, "iao_charge_in_the_clean_stack": -0.99}], "largest_move_of_a_host_atom_angstrom": {"within 5 Å": 0.16, "beyond": 0.01}, "hirshfeld_spins": {"C2": 0.61}, "hyperfine_couplings_MHz": [{"atom": "C2", "isotope": "C-13", "isotropic": 101.1, "principal_values": [35.8, 35.9, 231.6]}, {"atom": "Si19", "isotope": "Si-29", "isotropic": 34.0, "principal_values": [32.8, 33.3, 36.1]}, {"atom": "C34", "isotope": "C-13", "isotropic": 24.8, "principal_values": [20.0, 20.2, 34.2]}, {"atom": "Si16", "isotope": "Si-29", "isotropic": 31.7, "principal_values": [30.5, 31.2, 33.4]}], "localised_orbitals": [{"eV": 2.3, "spin": "down", "filling": 0.0, "share_on_the_near_atoms": 0.88, "largest_shares": {"C2": 0.56}}], "included_correction_for_periodic_images_eV": 0.0}], "passivated_in_HSE06": [{"charge": "0", "net_spin_moment_mu_B": 0, "atoms": [{"atom": "N283", "bonds_angstrom": {"Si17": 1.766, "Si16": 1.777, "Si19": 1.783}, "bond_angles_degrees": [112.3, 115.1, 116.3], "iao_charge": -1.04}], "new_bonds_angstrom": {"Si16–N283": 1.78, "Si17–N283": 1.77, "Si19–N283": 1.78}, "largest_move_of_a_host_atom_angstrom": {"within 5 Å": 0.06, "beyond": 0.03}, "included_correction_for_periodic_images_eV": 0.0, "near_atoms_angstrom": {"N283": [0.0, 0.0, 0.0], "Si17": [-1.24, 1.17, 0.46], "Si16": [-0.42, -1.66, 0.47], "Si19": [1.68, 0.51, 0.33], "C34": [1.73, 0.53, 2.25], "C31": [-0.43, -1.7, 2.35], "C32": [-1.27, 1.24, 2.34], "C11": [0.84, -2.86, -0.16], "C13": [-2.94, 0.67, -0.13], "C3": [-0.91, 2.9, -0.2], "C1": [-2.12, -2.24, -0.15], "C5": [3.0, -0.73, -0.27], "C7": [2.14, 2.24, -0.41], "O266": [1.53, -1.39, -2.55], "O256": [-1.17, 2.69, -1.61], "Si48": [0.45, 1.76, 2.9], "Si47": [1.29, -1.19, 2.94]}}], "charges_tried_and_not_held_with_the_passivant": {"HSE06": {"+1": "a hole lay in the stack's own filled states, wholly or in part"}, "r²SCAN": {"+2": "a hole lay in the stack's own filled states, wholly or in part", "+1": "a hole lay in the stack's own filled states, wholly or in part", "−2": "an electron lay in the stack's own empty states, wholly or in part"}}, "run_times": ["r²SCAN relaxation in our DFT code, 11 runs (281 to 282 atoms): 48 to 709 s each on 16 vCPUs (AMD EPYC, Intel Xeon, Intel Xeon 6975P-C).", "search of the defect's forms with the learned potential PET-MAD, 2 runs (281 atoms): 266 to 285 s each on 16 vCPUs (AMD EPYC, Intel Xeon).", "r²SCAN single point with a search for lower states in our DFT code, 5 runs (281 to 282 atoms): 93 to 405 s each on 16 vCPUs (AMD EPYC, Intel Xeon 6975P-C).", "r²SCAN rough single points on the proposed forms in our DFT code, 3 runs (281 atoms): 41 to 139 s each on 16 vCPUs (AMD EPYC, Intel Xeon).", "HSE06 relaxation in our DFT code, 6 runs (281 to 282 atoms): 199 to 4,911 s each on 16 vCPUs (AMD EPYC, AMD EPYC 9755, Intel Xeon).", "HSE06 single point with a search for lower states in our DFT code (282 atoms): 29 s on one H200.", "HSE06 single point with a search for lower states in our DFT code, 4 runs (281 atoms): 420 to 1,031 s each on 32 vCPUs (AMD EPYC, Intel Xeon).", "HISS single point with a search for lower states in our DFT code, 4 runs (281 atoms): 516 to 713 s each on 32 vCPUs (AMD EPYC, Intel Xeon).", "HISS single point with a search for lower states in our DFT code (282 atoms): 53 s on one H200.", "TASK single point with a search for lower states in our DFT code, 4 runs (281 to 282 atoms): 84 to 667 s each on 16 vCPUs (AMD EPYC, Intel Xeon 6975P-C)."]}